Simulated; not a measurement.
{"formula": "YScN2", "space_group": "P4/mmm", "property": "Seebeck coefficient against doping and temperature", "of": {"carriers": "holes"}, "method": {"name": "Boltzmann equation at a constant relaxation time, on r²SCAN's bands with spin–orbit coupling", "program": "The DFT code and BoltzTraP2 26.3.1", "known_error": "In our tests on 18 doped crystals with gaps under 1 eV in r²SCAN, it missed 76 measured coefficients by 24 μV/K in the median, and nine in ten by under 100."}, "notes": ["BoltzTraP2 interpolated the bands from 291 k-points that symmetry leaves distinct, and misses further points near the edges by about 1 meV.", "The undoped values hang on the gap, and the coefficient above all on the assumption that electrons and holes have the same relaxation time. At 300 K they hold only for a perfect crystal, since a real one's defects can outnumber so few carriers.", "Each mass is that of one parabolic band with as many holes and the same conductivity or Seebeck coefficient. Those are of the holes alone, and count the undoped crystal's own among them.", "The values without an axis are for grains of all orientations side by side.", "While one sign of carrier conducts, the coefficient depends on how the relaxation time changes with energy, and not on its length. The second set of values has scattering in proportion to the density of states, which in doped crystals missed measurements by more, nearly always falling short, and sometimes had the wrong sign.", "Doping only moves the Fermi level in the static crystal's bands, which is crude at 10²¹ per cm³. Phonon drag and polarons are left out, and whether the crystal can be so doped or so heated isn't calculated."], "caution": "Some of these results are doubtful; see the notes after them.", "structure": {"cell": {"a": 3.34, "c": 4.71}, "sites": [["Y", "1a", 0, 0, 0], ["Sc", "1d", 0.5, 0.5, 0.5], ["N", "1b", 0, 0, 0.5], ["N", "1c", 0.5, 0.5, 0]], "relaxed_in": "r²SCAN", "starting_structure": "a calculated one from the Open Quantum Materials Database"}, "values": {"net_doping_per_cm3": [1e+18, 1e+19, 1e+20, 1e+21], "seebeck_coefficient_microvolt_per_K": {"300 K": [486, 294, 136, 44], "600 K": [55, 383, 222, 88], "900 K": [-94, 105, 275, 132]}, "seebeck_coefficient_with_scattering_by_density_of_states_microvolt_per_K": {"300 K": [404, 215, 81, 15], "600 K": [-105, 288, 151, 33], "900 K": [-197, -62, 183, 55]}, "seebeck_coefficient_by_axis_microvolt_per_K": {"a": {"300 K": [489, 297, 138, 44], "600 K": [49, 385, 224, 88], "900 K": [-97, 102, 275, 131]}, "c": {"300 K": [479, 288, 133, 43], "600 K": [66, 380, 219, 89], "900 K": [-88, 110, 274, 135]}}, "conductivity_over_relaxation_time_1e18_per_ohm_m_s": {"300 K": [0.054, 0.53, 5.1, 48], "600 K": [0.15, 0.52, 5.0, 47], "900 K": [1.1, 1.1, 4.9, 45]}, "conductivity_over_relaxation_time_by_axis_1e18_per_ohm_m_s": {"a": {"300 K": [0.05, 0.5, 4.9, 47], "600 K": [0.15, 0.51, 4.9, 46], "900 K": [1.1, 1.1, 4.8, 44]}, "c": {"300 K": [0.06, 0.59, 5.5, 49], "600 K": [0.16, 0.56, 5.3, 48], "900 K": [1.1, 1.1, 5.2, 47]}}, "undoped_seebeck_coefficient_microvolt_per_K": {"300 K": -304, "600 K": -166, "900 K": -115}, "undoped_seebeck_coefficient_with_scattering_by_density_of_states_microvolt_per_K": {"300 K": -402, "600 K": -264, "900 K": -207}, "undoped_seebeck_coefficient_by_axis_microvolt_per_K": {"a": {"300 K": -326, "600 K": -172, "900 K": -118}, "c": {"300 K": -262, "600 K": -156, "900 K": -109}}, "undoped_conductivity_over_relaxation_time_1e18_per_ohm_m_s": {"300 K": 0.00098, "600 K": 0.16, "900 K": 1.1}, "undoped_conductivity_over_relaxation_time_by_axis_1e18_per_ohm_m_s": {"a": {"300 K": 0.00097, "600 K": 0.16, "900 K": 1.1}, "c": {"300 K": 0.001, "600 K": 0.16, "900 K": 1.2}}, "undoped_carriers_of_each_sign_per_cm3": {"300 K": 5800000000000000.0, "600 K": 1e+18, "900 K": 7.6e+18}, "fermi_level_below_the_valence_band_top_eV": {"300 K": [-0.07, -0.01, 0.08, 0.3], "600 K": [-0.19, -0.09, 0.04, 0.28], "900 K": [-0.22, -0.18, -0.01, 0.26]}, "conductivity_mass_in_electron_masses": {"300 K": [0.53, 0.53, 0.55, 0.59], "600 K": [0.55, 0.55, 0.56, 0.6], "900 K": [0.57, 0.57, 0.58, 0.62]}, "seebeck_mass_in_electron_masses": {"300 K": [0.94, 0.97, 1.1, 1.5], "600 K": [1.2, 1.2, 1.2, 1.6], "900 K": [1.4, 1.4, 1.4, 1.7]}, "highest_power_factor_over_relaxation_time_1e10_W_per_m_K2_s": {"300 K": 10, "600 K": 36, "900 K": 79}, "doping_at_that_power_factor_per_cm3": {"300 K": 2e+20, "600 K": 1e+21, "900 K": 1e+21}, "seebeck_coefficient_at_that_power_factor_microvolt_per_K": {"300 K": 97, "600 K": 88, "900 K": 132}, "with_a_coefficient_of_at_least_100_microvolt_per_K": {"highest_power_factor_over_relaxation_time_1e10_W_per_m_K2_s": {"300 K": 10, "600 K": 35}, "doping_at_that_power_factor_per_cm3": {"300 K": 2e+20, "600 K": 7e+20}, "seebeck_coefficient_at_that_power_factor_microvolt_per_K": {"300 K": 100, "600 K": 100}}, "gap_of_these_bands_eV": 0.41}, "ground_state": {"method": "r²SCAN", "program": "dft", "energy_above_hull_meV_per_atom": 97, "magnetic_order": "none"}, "notes_on_the_results": {"notes": ["The undoped crystal's own electrons and holes change the coefficient by 10 μV/K or more up to 10¹⁹ per cm³ at 600 K and up to 10¹⁹ at 900 K, and the second set's often at heavier doping and lower temperature too. Those values, of which some even have their sign reversed, hang on the gap, and on giving electrons and holes the same relaxation time. r²SCAN usually makes a gap too narrow. HSE06 gives these bands a gap of 0.97 eV.", "The bands have a gap of 0.41 eV, against a gap of 0.43 eV without spin–orbit coupling.", "Within 0.3 eV of their top, the valence bands have maxima at Γ (one valley, shared by 2 bands), at Γ (one valley, 0.07 eV lower) and at M (one valley, 0.27 eV lower). Valleys with a barrier of under 15 meV between them count as one.", "The highest power factor is sought among the dopings of 10¹⁷ to 10²¹ per cm³ that give the coefficient the carriers' own sign, and leave the Fermi level within 0.5 eV of the gap. At 600 and 900 K it is still rising at one of those limits. At 300 and 600 K its coefficient is under 100 μV/K in size, so the carriers' own conduction of heat would leave a poor thermoelectric.", "The remaining notes are on the crystal's structure and ground state.", "Another structure of this formula, one from the Materials Project in space group R-3m, lies 39 meV per atom below the crystal.", "In r²SCAN, a gap as narrow as this crystal's is often half the real one, or less."]}, "run_times": {"this_property": ["r²SCAN+SOC single point with band energies, 4 runs (4 atoms, 360 k-points): from 19 s (bands at 44 k-points) to 23 s (bands at 100 k-points) on 4 vCPUs (Intel Xeon), summing to 85 s.", "BoltzTraP2, band interpolation and Boltzmann transport (4 atoms, 7 bands, 291 irreducible k-points): 27 s on 4 vCPUs (AMD EPYC).", "BoltzTraP2, band interpolation and search for valleys (4 atoms, 7 bands, 291 irreducible k-points): 27 s on 4 vCPUs (AMD EPYC).", "Together these used 9.3 vCPU-minutes."]}}